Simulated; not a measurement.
{"formula": "Ir11Zn6B5", "space_group": "Pmm2", "property": "electric field gradients and quadrupole couplings", "method": {"name": "r²SCAN", "program": "our DFT code", "known_error": "In our tests on 74 crystals, 83 quadrupole couplings of various elements lay typically 10% from the measured ones, and within 25% four times in five, though small ones can be far off."}, "notes": ["The gradients are for atoms at rest. Vzz is the tensor's principal value of largest size. A coupling is the size of eQVzz/h, for the isotope's tabulated quadrupole moment Q (Stone, IAEA, INDC(NDS)-0833, 2021). A site's number counts its element's sites in the structure's order. The gradients are calculated with harder PAW data than usual, which can change the gradients at elements other than Ir by about a tenth.", "Spin–orbit coupling is left out, which can move the gradients at and beside Ir. In our tests it moved some heavy elements' by next to nothing, and Bi's in Bi₂Se₃ by over half."], "caution": "Some of these results are doubtful; see the notes after them.", "structure": {"cell": {"a": 2.871, "b": 11.275, "c": 8.436}, "sites": [["Ir", "1a", 0, 0, 0], ["Ir", "2g", 0, 0.1204, 0.2742], ["Ir", "2g", 0, 0.1207, 0.7038], ["Ir", "2g", 0, 0.319, 0.5016], ["Ir", "2g", 0, 0.35, 0.8337], ["Ir", "2g", 0, 0.3594, 0.1783], ["Zn", "1c", 0.5, 0, 0.4842], ["Zn", "1d", 0.5, 0.5, 0.0006], ["Zn", "1d", 0.5, 0.5, 0.3601], ["Zn", "1d", 0.5, 0.5, 0.6578], ["Zn", "2h", 0.5, 0.2007, 0.0149], ["B", "1c", 0.5, 0, 0.8198], ["B", "2h", 0.5, 0.2562, 0.3157], ["B", "2h", 0.5, 0.2662, 0.6843]], "relaxed_in": "r²SCAN", "starting_structure": "a calculated one from the Materials Project"}, "values": {"sites": {"Zn1": {"Vzz_1e21_V_per_m2": -3.63, "asymmetry": 0.57, "isotope": "67Zn", "quadrupole_coupling_size_MHz": 10.7, "highest_NQR_line_MHz": 3.04}, "Zn2": {"Vzz_1e21_V_per_m2": -0.51, "asymmetry": 0.55, "isotope": "67Zn", "quadrupole_coupling_size_MHz": 1.52, "highest_NQR_line_MHz": 0.432}, "Zn3": {"Vzz_1e21_V_per_m2": 0.91, "asymmetry": 0.31, "isotope": "67Zn", "quadrupole_coupling_size_MHz": 2.69, "highest_NQR_line_MHz": 0.791}, "Zn4": {"Vzz_1e21_V_per_m2": 1.17, "asymmetry": 0.25, "isotope": "67Zn", "quadrupole_coupling_size_MHz": 3.44, "highest_NQR_line_MHz": 1.02}, "Zn5": {"Vzz_1e21_V_per_m2": -4.02, "asymmetry": 0.44, "isotope": "67Zn", "quadrupole_coupling_size_MHz": 11.9, "highest_NQR_line_MHz": 3.44}, "B1": {"Vzz_1e21_V_per_m2": 0.42, "asymmetry": 0.64, "isotope": "11B", "quadrupole_coupling_size_MHz": 0.413, "highest_NQR_line_MHz": 0.22}, "B2": {"Vzz_1e21_V_per_m2": 0.41, "asymmetry": 0.9, "isotope": "11B", "quadrupole_coupling_size_MHz": 0.404, "highest_NQR_line_MHz": 0.227}, "B3": {"Vzz_1e21_V_per_m2": 0.36, "asymmetry": 0.48, "isotope": "11B", "quadrupole_coupling_size_MHz": 0.352, "highest_NQR_line_MHz": 0.182}}}, "ground_state": {"method": "r²SCAN", "program": "our DFT code", "energy_above_hull_meV_per_atom": 0, "magnetic_order": "none"}, "notes_on_the_results": {"notes": ["At Ir1, a coarser mesh of k-points changes the gradient by 9%.", "At Ir2, a coarser mesh of k-points changes the gradient by 22%.", "At Ir6, a coarser mesh of k-points changes the gradient by 7%.", "By Löwdin's projections, Ir2's d orbitals hold 8.07 electrons, and dxy + dx²−y² − (dxz + dyz)/2 − dz² is −0.17, with z along the axis of Vzz; Ir3's d orbitals hold 7.96 electrons, and dxy + dx²−y² − (dxz + dyz)/2 − dz² is −0.34, with z along the axis of Vzz; Ir5's d orbitals hold 8.22 electrons, and dxy + dx²−y² − (dxz + dyz)/2 − dz² is −0.18, with z along the axis of Vzz. These counts move charge from anions to cations, so they compare only between sites with like neighbours, and to about 0.03 electron. A positive imbalance makes Vzz more positive, but uneven p orbitals, which aren't counted, often outweigh it.", "The gradient at Ir1, Ir2, Ir3, Ir4, Ir5 and Ir6 is less sure than the known error says. In our repeats of gradients over 0.3 × 10²¹ V/m² that passed our other checks, our DFT code's and VASP's sizes differed by over a quarter at 17 of 48 sites of Ni and 12 of 44 of Ir, against 4% of all others.", "At Zn1, Zn2, Zn3, Zn4, Zn5, B1, B2 and B3, a coarser mesh of k-points may change the gradient by up to a quarter, or by 0.04 × 10²¹ V/m² where it is small.", "Where the asymmetry is near 1, Vzz's sign and axis say little."]}, "run_times": {"this_property": ["Our DFT code, r²SCAN single point with electric field gradients, 2 runs (22 atoms, 800 eV cutoff): 4.8 min (360 k-points) and 6.8 min (660 k-points) on 16 vCPUs (Intel Xeon).", "Our DFT code, r²SCAN single point (22 atoms, 360 k-points): 1.7 min on 16 vCPUs (Intel Xeon).", "Together these used 3.5 vCPU-hours."]}}